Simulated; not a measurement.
{"formula": "NpSe2BrCl", "space_group": "P-1", "property": "magnetic ground state among collinear orders", "method": {"name": "r²SCAN+rVV10", "program": "dft", "known_error": "On compounds of Ce, Yb and the actinides in our tests, it told rightly whether a magnet has a net moment or is an antiferromagnet in 29 of 41, and gave moments to 30 of 43 that have no magnetic order."}, "notes": ["The moments are spins alone, and a site's is that within a sphere whose radius is about 0.4 of its atom's shortest bond.", "The values with spin–orbit coupling rest on a further run, with no atom moved and the spins started along c. All the others leave it out. A small change in an actinide's spin doesn't show that the coupling matters little.", "A partly filled 5f shell has several states in r²SCAN, and a calculation can end in one that is up to 0.1 eV per atom above the lowest, with another gap and another ranking of the magnetic orders.", "The moments on neptunium are the spins alone, without the orbital moment, which opposes the spin and is usually as large or larger. The real moments on neptunium, and their order, may be quite different, or they may vanish.", "r²SCAN puts the filled 5f levels of neptunium too high and the empty ones too low, so the real gap may be much wider than r²SCAN's, as it was by 1.5 to 2 eV in our tests of three dioxides."], "caution": "Some of these results are doubtful; see the notes after them.", "values": {"magnetic_order": "antiferromagnetic", "kind_of_order_is_decided_in_this_method": true, "net_moment_μB_per_formula_unit": 0.0, "site_moments_μB": {"Np": [3.17, -3.17]}, "with_spin_orbit": {"sizes_of_spin_moments_μB": {"Np": 2.97}}, "without_it_on_the_same_k_points": {"sizes_of_spin_moments_μB": {"Np": 3.17}}, "list_of_orders": [{"order": "the ground state's order (spins opposed in all of the Np–Np pairs at 3.92 Å, none at 4.30 Å, none at 4.50 Å and all at 6.58 Å)", "energy_meV_per_magnetic_atom": -17.9}, {"order": "spins opposed in all of the Np–Np pairs at 3.92 Å, none at 4.30 Å, none at 4.50 Å and none at 6.58 Å", "energy_meV_per_magnetic_atom": -17.2}, {"order": "spins opposed in all of the Np–Np pairs at 3.92 Å, none at 4.30 Å, all at 4.50 Å and none at 6.58 Å", "energy_meV_per_magnetic_atom": -16.8}, {"order": "spins opposed in all of the Np–Np pairs at 3.92 Å, none at 4.30 Å, all at 4.50 Å and all at 6.58 Å", "energy_meV_per_magnetic_atom": -16.3}, {"order": "parallel spins", "energy_meV_per_magnetic_atom": 0}]}, "structure": {"cell": {"a": 6.892, "b": 7.5, "c": 7.211, "alpha": 66, "beta": 70.07, "gamma": 63.32}, "sites": [["Np", "2i", 0.1415, 0.2034, 0.5005], ["Se", "2i", 0.0648, 0.599, 0.1692], ["Se", "2i", 0.26, 0.4548, 0.6336], ["Br", "2i", 0.4168, 0.8343, 0.7625], ["Cl", "2i", 0.1674, 0.9825, 0.2665]], "relaxed_in": "r²SCAN+rVV10", "starting_structure": "a calculated one from the Open Quantum Materials Database"}, "ground_state": {"method": "r²SCAN+rVV10", "program": "dft", "energy_above_hull_meV_per_atom": 64}, "notes_on_the_results": {"notes": ["By their coarse meshes of k-points, the list's energies can be several meV off.", "Spins are opposed in all of the Np–Np pairs at 3.97 Å and in none at 4.30 Å. The spins form (011) layers 2.2 to 3.2 Å apart, two up and two down.", "This is the lowest state found from 21 collinear starts. The list's distances and energies, per Np, are from rougher runs with fewer k-points, on the structure relaxed from parallel spins. With the two compared states relaxed and with the full k-points, this state lies 17.9 meV per Np below parallel spins. The list leaves out further states, from −15.1 up."]}}